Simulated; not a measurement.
{"series": "Ions by the loss of OMe from TaO(OMe)ₙ, in the gas", "what_changes": "the number of OMe ligands, n", "about": "These values are gathered from the members' own records, and the series may have further members that aren't given here. A pair of members is compared in the methods that have both. The methods disagree on it if two put it in opposite orders, each by more than any stated margin, and it's otherwise too close to tell if one is within that margin. Signs are counted likewise. A percentage is null where the mean size is within the margin. Agreement between methods doesn't show that they're right.", "quantities": [{"quantity": "the threshold at 0 K of dissociative attachment, with the electron on what is lost, in eV", "methods_and_checks": ["A threshold is the least energy that an electron has to bring for the parts at rest, with no barrier or resonance calculated, and a negative one means that the step gives out energy. Single points in PySCF, in a triple-zeta basis with diffuse functions (quadruple zeta for CCSD(T)), on ωB97X-D3(BJ) structures, with a shared spin–orbit shift and, unless the value is vertical, zero-point energy. A member may never have been made. Each ion has the lowest form that any start reached. Other isomers weren't searched for, and may lie lower. Thresholds of attachment aren't checked against measurements."], "members": [{"member": "e⁻ + TaO(OMe) → TaO + OCH3⁻", "note": "In ωB97M-V, TaO(OMe) is a mixture of spins (⟨S²⟩ is 0.18, against 0.00 for a pure singlet), and no energy is corrected for that.", "ωB97M-V": 3.08, "PBE0-D3(BJ)": 3.2, "r²SCAN-D4": 3.25, "B2GP-PLYP-D3(BJ)": 3.12, "CCSD(T)": 3.11}, {"member": "e⁻ + TaO(OMe)2 → TaO(OMe) + OCH3⁻", "note": "In ωB97M-V, TaO(OMe) is a mixture of spins (⟨S²⟩ is 0.18, against 0.00 for a pure singlet), and no energy is corrected for that.", "ωB97M-V": 3.49, "PBE0-D3(BJ)": 3.55, "r²SCAN-D4": 3.6, "B2GP-PLYP-D3(BJ)": 3.65, "CCSD(T)": 3.42}, {"member": "e⁻ + TaO(OMe)3 → TaO(OMe)2 + OCH3⁻", "ωB97M-V": 3.46, "PBE0-D3(BJ)": 3.42, "r²SCAN-D4": 3.42, "B2GP-PLYP-D3(BJ)": 3.55}], "agreement": {"margin": 0.05, "all methods": {"on_each_member's_sign": {"agree": 3, "disagree": 0}, "on_each_pair's_order": {"agree": 2, "disagree": 0, "too_close_to_tell": 1}}, "PBE0-D3(BJ) against ωB97M-V": {"on_each_member's_sign": {"agree": 3, "disagree": 0}, "on_each_pair's_order": {"agree": 2, "disagree": 0, "too_close_to_tell": 1}, "mean_difference": 0.0467, "mean_absolute_difference_as_percent_of_the_mean_size": 2.2, "mean_absolute_difference_in_changes_between_members_as_percent_of_their_mean_size": 39.0}, "r²SCAN-D4 against ωB97M-V": {"on_each_member's_sign": {"agree": 3, "disagree": 0}, "on_each_pair's_order": {"agree": 2, "disagree": 0, "too_close_to_tell": 1}, "mean_difference": 0.08, "mean_absolute_difference_as_percent_of_the_mean_size": 3.2, "mean_absolute_difference_in_changes_between_members_as_percent_of_their_mean_size": 51.2}, "B2GP-PLYP-D3(BJ) against ωB97M-V": {"on_each_member's_sign": {"agree": 3, "disagree": 0}, "on_each_pair's_order": {"agree": 2, "disagree": 0, "too_close_to_tell": 1}, "mean_difference": 0.0967, "mean_absolute_difference_as_percent_of_the_mean_size": 2.9, "mean_absolute_difference_in_changes_between_members_as_percent_of_their_mean_size": 29.3}, "CCSD(T) against ωB97M-V": {"on_each_member's_sign": {"agree": 2, "disagree": 0}, "on_each_pair's_order": {"agree": 1, "disagree": 0}, "mean_difference": -0.02, "mean_absolute_difference_as_percent_of_the_mean_size": 1.5, "mean_absolute_difference_in_changes_between_members_as_percent_of_their_mean_size": 24.4}}}, {"quantity": "the threshold at 0 K of dissociative ionisation, in eV", "methods_and_checks": ["A threshold is the least energy that an electron has to bring for the parts at rest, with no barrier or resonance calculated, and a negative one means that the step gives out energy. Single points in PySCF, in a triple-zeta basis with diffuse functions (quadruple zeta for CCSD(T)), on ωB97X-D3(BJ) structures, with a shared spin–orbit shift and, unless the value is vertical, zero-point energy. A member may never have been made. Each ion has the lowest form that any start reached. Other isomers weren't searched for, and may lie lower. The check that follows covers only the members that are marked as within it. On 16 measured thresholds of dissociative ionisation (of halomethanes, three hydrides and three carbonyls), ωB97M-V is off by a mean of 0.25 eV (2.1%), which passes the limit of 3% that was set beforehand, as do its trends."], "members": [{"member": "e⁻ + TaO(OMe) → TaO⁺ + OCH3 + 2 e⁻", "note": "In ωB97M-V, TaO(OMe) is a mixture of spins (⟨S²⟩ is 0.18, against 0.00 for a pure singlet), and no energy is corrected for that.", "ωB97M-V": 12.62, "PBE0-D3(BJ)": 12.37, "r²SCAN-D4": 12.41, "B2GP-PLYP-D3(BJ)": 12.51, "CCSD(T)": 12.65}, {"member": "e⁻ + TaO(OMe)2 → TaO(OMe)⁺ + OCH3 + 2 e⁻", "ωB97M-V": 12.31, "PBE0-D3(BJ)": 12.1, "r²SCAN-D4": 12.1, "B2GP-PLYP-D3(BJ)": 12.23, "CCSD(T)": 12.3}, {"member": "e⁻ + TaO(OMe)3 → TaO(OMe)2⁺ + OCH3 + 2 e⁻", "ωB97M-V": 12.21, "PBE0-D3(BJ)": 12.01, "r²SCAN-D4": 11.99, "B2GP-PLYP-D3(BJ)": 12.18}], "agreement": {"margin": 0.05, "all methods": {"on_each_member's_sign": {"agree": 3, "disagree": 0}, "on_each_pair's_order": {"agree": 2, "disagree": 0, "too_close_to_tell": 1}}, "PBE0-D3(BJ) against ωB97M-V": {"on_each_member's_sign": {"agree": 3, "disagree": 0}, "on_each_pair's_order": {"agree": 3, "disagree": 0}, "mean_difference": -0.22, "mean_absolute_difference_as_percent_of_the_mean_size": 1.8, "mean_absolute_difference_in_changes_between_members_as_percent_of_their_mean_size": 12.2}, "r²SCAN-D4 against ωB97M-V": {"on_each_member's_sign": {"agree": 3, "disagree": 0}, "on_each_pair's_order": {"agree": 3, "disagree": 0}, "mean_difference": -0.213, "mean_absolute_difference_as_percent_of_the_mean_size": 1.7, "mean_absolute_difference_in_changes_between_members_as_percent_of_their_mean_size": 2.4}, "B2GP-PLYP-D3(BJ) against ωB97M-V": {"on_each_member's_sign": {"agree": 3, "disagree": 0}, "on_each_pair's_order": {"agree": 2, "disagree": 0, "too_close_to_tell": 1}, "mean_difference": -0.0733, "mean_absolute_difference_as_percent_of_the_mean_size": 0.6, "mean_absolute_difference_in_changes_between_members_as_percent_of_their_mean_size": 19.5}, "CCSD(T) against ωB97M-V": {"on_each_member's_sign": {"agree": 2, "disagree": 0}, "on_each_pair's_order": {"agree": 1, "disagree": 0}, "mean_difference": 0.01, "mean_absolute_difference_as_percent_of_the_mean_size": 0.2, "mean_absolute_difference_in_changes_between_members_as_percent_of_their_mean_size": 12.9}}}, {"quantity": "the threshold at 0 K of dissociative attachment, with the electron on what remains, in eV", "methods_and_checks": ["A threshold is the least energy that an electron has to bring for the parts at rest, with no barrier or resonance calculated, and a negative one means that the step gives out energy. Single points in PySCF, in a triple-zeta basis with diffuse functions (quadruple zeta for CCSD(T)), on ωB97X-D3(BJ) structures, with a shared spin–orbit shift and, unless the value is vertical, zero-point energy. A member may never have been made. Each ion has the lowest form that any start reached. Other isomers weren't searched for, and may lie lower. Thresholds of attachment aren't checked against measurements."], "members": [{"member": "e⁻ + TaO(OMe) → TaO⁻ + OCH3", "note": "In ωB97M-V, TaO(OMe) is a mixture of spins (⟨S²⟩ is 0.18, against 0.00 for a pure singlet), and no energy is corrected for that. Its own record has more doubts.", "ωB97M-V": 3.75, "PBE0-D3(BJ)": 3.62, "r²SCAN-D4": 3.76, "B2GP-PLYP-D3(BJ)": 3.96, "CCSD(T)": 3.79}, {"member": "e⁻ + TaO(OMe)2 → TaO(OMe)⁻ + OCH3", "ωB97M-V": 3.87, "PBE0-D3(BJ)": 3.89, "r²SCAN-D4": 3.95, "B2GP-PLYP-D3(BJ)": 4.08, "CCSD(T)": 3.92}, {"member": "e⁻ + TaO(OMe)3 → TaO(OMe)2⁻ + OCH3", "ωB97M-V": 3.9, "PBE0-D3(BJ)": 3.89, "r²SCAN-D4": 3.96, "B2GP-PLYP-D3(BJ)": 4.06}], "agreement": {"margin": 0.05, "all methods": {"on_each_member's_sign": {"agree": 3, "disagree": 0}, "on_each_pair's_order": {"agree": 2, "disagree": 0, "too_close_to_tell": 1}}, "PBE0-D3(BJ) against ωB97M-V": {"on_each_member's_sign": {"agree": 3, "disagree": 0}, "on_each_pair's_order": {"agree": 2, "disagree": 0, "too_close_to_tell": 1}, "mean_difference": -0.04, "mean_absolute_difference_as_percent_of_the_mean_size": 1.4, "mean_absolute_difference_in_changes_between_members_as_percent_of_their_mean_size": 100.0}, "r²SCAN-D4 against ωB97M-V": {"on_each_member's_sign": {"agree": 3, "disagree": 0}, "on_each_pair's_order": {"agree": 2, "disagree": 0, "too_close_to_tell": 1}, "mean_difference": 0.05, "mean_absolute_difference_as_percent_of_the_mean_size": 1.3, "mean_absolute_difference_in_changes_between_members_as_percent_of_their_mean_size": 46.7}, "B2GP-PLYP-D3(BJ) against ωB97M-V": {"on_each_member's_sign": {"agree": 3, "disagree": 0}, "on_each_pair's_order": {"agree": 2, "disagree": 0, "too_close_to_tell": 1}, "mean_difference": 0.193, "mean_absolute_difference_as_percent_of_the_mean_size": 5.0, "mean_absolute_difference_in_changes_between_members_as_percent_of_their_mean_size": 33.3}, "CCSD(T) against ωB97M-V": {"on_each_member's_sign": {"agree": 2, "disagree": 0}, "on_each_pair's_order": {"agree": 1, "disagree": 0}, "mean_difference": 0.045, "mean_absolute_difference_as_percent_of_the_mean_size": 1.2, "mean_absolute_difference_in_changes_between_members_as_percent_of_their_mean_size": 8.3}}}]}